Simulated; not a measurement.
{"formula": "Cu4Zn", "space_group": "I4/m", "property": "plasma frequency and Fermi velocity", "method": {"name": "r²SCAN", "program": "The DFT code and BoltzTraP2 26.3.1", "known_error": "In our tests on 28 metals, its plasma frequencies missed the measured ones by 13% in the median and were mostly too high, most of all in the magnets Fe and FeSn, at 1.7 and 2.6 times the measured."}, "notes": ["BoltzTraP2 interpolated the bands from 537 irreducible k-points. The sums over the Fermi surface are at 300 K, without spin–orbit coupling. The plasma frequency is Drude's, unscreened. All electrons are taken to have one mean free path λ, which isn't calculated. Correlations that make electrons heavier are left out."], "structure": {"cell": {"a": 5.696, "c": 3.642}, "sites": [["Cu", "8h", 0.1983, 0.4005, 0], ["Zn", "2a", 0, 0, 0]], "relaxed_in": "r²SCAN", "starting_structure": "a calculated one from the Alexandria database"}, "values": {"plasma_frequency_eV": 9.34, "rms_fermi_velocity_1e5_m_per_s": 12.0, "resistivity_times_mean_free_path_1e-16_ohm_m2": 6.81, "lowest_plasma_frequency_eV": 9.31, "highest_plasma_frequency_eV": 9.35, "resistivity_times_mean_free_path_along_best_axis_1e-16_ohm_m2": 6.8, "resistivity_times_mean_free_path_along_worst_axis_1e-16_ohm_m2": 6.82}, "ground_state": {"method": "r²SCAN", "program": "dft", "energy_above_hull_meV_per_atom": 3, "magnetic_order": "none"}, "notes_on_the_results": {"notes": ["The plasma frequency is 9.35 eV in the ab plane and 9.31 along c, with a root mean square of 9.34. On their own k-mesh, these sums have 0.28 states per eV and atom at the Fermi level.", "The resistivity times λ is 6.80 × 10⁻¹⁶ Ω m² in the ab plane and 6.82 along c, with a harmonic mean of 6.81."]}, "run_times": {"this_property": ["r²SCAN single point with band energies, 3 runs (5 atoms, 768 k-points): from 15 s (bands at 168 k-points) to 21 s (bands at 320 k-points) on 4 vCPUs (AMD EPYC), summing to 57 s.", "BoltzTraP2, band interpolation and Boltzmann transport, 2 runs (5 atoms, 4 bands): 12 s (168 irreducible k-points) and 12 s (537 irreducible k-points) on 4 vCPUs (AMD EPYC).", "Together these used 5.4 vCPU-minutes."]}}